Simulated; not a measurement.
{"what": "the F 1s, Si 2p and O 1s XPS lines at a defect", "defect": "a dangling bond on Si, backed by two Si and one O", "passivant": "F", "place": "0.4 Å into the Si from interface 4, the lower (001) face of Si under SiO₂", "stack": "La-doped HfO₂/SiO₂ on Si(001)", "series": ["XPS lines: one dangling bond's passivants (at H117, a dangling bond on Si, backed by two Si and one O) in a stack of La-doped HfO₂/SiO₂ on Si(001), by the passivant", "XPS lines: F on the dangling bonds in a stack of La-doped HfO₂/SiO₂ on Si(001)"], "model": "The clean cell has 287 atoms and is 10.9 × 10.9 Å in the plane. It repeats 16 Å of Si, 6 Å of amorphous SiO₂, 11 Å of amorphous HfO₂ and 6 Å of amorphous SiO₂, with no vacuum. The cell is a periodic stack of 16 Å of Si(001), at its own r²SCAN lattice in the plane, and 11 Å of amorphous HfO₂, of about 9.0 g/cm³, with 6 Å of amorphous SiO₂ between them on each side. Two La atoms (1.7×10¹⁴ cm⁻²) lie at each interface of the SiO₂ with the HfO₂, as a dipole layer. The channel's two faces have 24 Si–O and 4 Si–H bonds, and 2 Si–Si between their own atoms. The film has just enough oxygen to close every shell. The learned potentials NEP89 and PET-MAD melted the film and cooled it over about 160 ps, with restraints that kept the faces' chosen bonds, the layers and a small dipole, and kept it from crystallising. It was chosen from several such quenches for a clean gap and a weak field in the channel, in r²SCAN. r²SCAN made and undid 24 defects in it, to let it settle, and relaxed its atoms and its period. A real interface has many local structures, and this is only one model.", "method": "XPS binding energies by ΔSCF in VASP 6.6.1, with plane waves to 420 eV and PAW potentials, in the screened hybrid HSE06, the meta-GGA r²SCAN and the GGA PBEsol, each self-consistent. A binding energy is the total energy with one core electron taken from one atom, less the ground state's, with the atoms held. The valence electrons relax about the hole. The hole is spherical and has no spin, and the other core electrons are frozen, so there are no multiplets, spin–orbit splittings, satellites or widths. The structures were relaxed beforehand in our DFT code's HSE06. The runs have the one k-point (¼, ¼, ¼). The electron leaves the cell, and the hole's periodic images are removed by this study's own solution of Komsa and Pasquarello's model, with the layers' calculated optical permittivities. That leaves a lone hole at its nearest interface, with the thick layer on each side going on for ever, and with any layer of under 8.5 Å between them as it is. No layer has free carriers. The defect has the lowest form that a search found near its site, from starts that were built by rule or proposed by learned potentials. It's named as it was built, and its bonds show what it became. Only a few of the added and near atoms have a hole. Most near ones were picked for a bond to an added atom or for the largest change of their potential in our DFT code, so they aren't typical. Each charge has the spin that a search for lower electronic states found in our DFT code, and keeps it with the hole. Of the charges that stayed at the defect, those given are up to three that HSE06 has lowest as the Fermi level crosses the gap of Si, with the one at its top, and the neutral one of a bare O vacancy. None under −4 was tried, and those over +4 only for some impurities and added protons. The defect's own images are removed by that model too, with static permittivities, and its cell is lined up with the clean stack at the far atoms. The PAW files are F, H, Hf_sv_GW, La, O and Si_GW. VASP's warning from BRMIX comes once, as a charged cell's run starts from neutral atoms' densities, and is harmless there. Where mixing didn't settle, a run went on by direct minimisation, and any error from FEXCP is that first try's.", "known_errors": "Against measurements, this study's HSE06 values (r²SCAN's at metals) were off on average by 0.32 eV (28.4%) in 55 shifts of atoms at interfaces or defects (with the right sign in 50 of the 51 of 0.3 eV or more), 0.33 eV (12.1%) in 16 shifts between layers (with the right sign in 16 of the 16 of 0.3 eV or more) and 0.42 eV (42% of a typical shift of 1 eV) in 38 lines counted from another element's or from a metal's Fermi level. Our marks are 25% with nine right signs in ten for each of the first two groups, and 0.5 eV for the third. By those, the first misses. Without GeO₂'s values, whose miss led us to change Ge's PAW file, the first group was 0.29 eV (26.6%) off, and the first misses. 49 more measured values have no calculated one. A measured peak's assignment to a bonding is itself often inferred, and some were measured on another shell, as Ga's and Ge's 3d. Of the shifts in the first two groups, Si's 36 were 0.20 eV (10.8%) off; O's 12 were 0.50 eV (32.1%) off. As a test of the frozen core, HSE06's shifts between gas molecules were set against all-electron ΔSCF in PySCF: F 1s was, on average over 9 shifts, 0.05 eV (3%) off, mostly too large; Si 2p was, on average over 5 shifts, 0.26 eV (12%) too large; O 1s was, on average over 15 shifts, 0.02 eV (1%) off. In r²SCAN, a cell of twice the area moved six shifts in three clean stacks by up to 0.04 eV (4% of a shift of 1 eV), and a 4 × 4 mesh of k-points by up to 0.01. A shift between two layers includes this model's interface dipole. Its error can only be judged from the band offsets, which have the functional's own error too. Over this study's defects the size checks average 0.02, 0.03 and 0.07 eV at charges 0, ±1 and ±2 (about 9, 3 and 6% of the initial-state changes), though far-reaching forms have none. At ±3 and ±4, where few have one, the correction for the defect's images averages 0.4 eV (25%). No higher charge has one, so those are the least sure. ", "notes": ["No hole was made on La, as in tests that pulled its empty 4f shell under the filled levels, and didn't converge."], "conventions": "A shift is positive where the binding energy is higher, and counts from a layer's mean line in the clean stack: Si 2p from that of the Si and O 1s from that of the amorphous SiO₂ between interfaces 1 and 2. A mean line is that of the layer's regular inner atoms, with their mean initial state and the mean screening of up to three of them. A shift's initial-state part is that of the core's Kohn–Sham level in the ground state, and its final-state part is the rest, which comes from how the hole is screened. Each binding energy is calculated as a difference from the same line in a gas, and put on an absolute scale by the measured F 1s at 694.23 eV in HF (as given in Huang, J. Chem. Theory Comput., 20, 7990, 2024), Si 2p at 107.3 eV in SiH₄ (as given in Ozaki, arXiv:1607.05544, 2016) and O 1s at 539.9 eV in H₂O (as given in Huang, J. Chem. Theory Comput., 20, 7990, 2024). A shift uses no measured value. The valence edge of Si is its bulk's, at the layer's middle in the clean stack, in each functional's own bands, and a crystal's includes spin–orbit coupling. Its distance from this cell's last filled level is our DFT code's, with r²SCAN's for PBEsol. A measurement from the Fermi level is higher by that level's height over the edge. An IAO charge is an atom's charge in our DFT code's intrinsic atomic orbitals, in HSE06, without the hole. Atoms keep their numbers in the clean stack. A depth counts from the plane that divides two layers, which an interface's own atoms can lie on either side of. Interface 1 is the upper (001) face of Si under SiO₂. Interface 2 is the first interface of SiO₂ with HfO₂. Interface 3 is the second interface of SiO₂ with HfO₂. Interface 4 is the lower (001) face of Si under SiO₂. Added atoms follow the last. A change is an atom's binding energy with the defect, less its own in the clean stack. Places in Å count from the defect's centre, with z across the layers.", "mean_lines_of_the_clean_stack": [{"line": "Si 2p", "layer": "Si", "inner_atoms": 64, "of_which_a_hole_counts_in_the_mean": 1, "shift_eV": "the zero", "Si 2p binding energy from the valence edge of Si, eV": {"HSE06": 99.15, "r²SCAN": 99.28, "PBEsol": 99.59}, "standard_deviation_of_their_initial_state_shifts_in_PBEsol_eV": 0.07, "slope_of_the_layer's_initial_state_shifts_along_z_in_PBEsol_eV_per_nm": 0.04, "part of the line that is screening by the other layers, in the continuum model, eV": 0.02}, {"line": "Si 2p", "layer": "amorphous SiO₂ between interfaces 1 and 2", "inner_atoms": 10, "of_which_a_hole_counts_in_the_mean": 3, "shift_eV": {"HSE06": 3.79, "r²SCAN": 3.88, "PBEsol": 3.49}, "Si 2p binding energy from the valence edge of Si, eV": {"HSE06": 102.93, "r²SCAN": 103.16, "PBEsol": 103.09}, "standard_deviation_of_their_initial_state_shifts_in_PBEsol_eV": 0.25, "slope_of_the_layer's_initial_state_shifts_along_z_in_PBEsol_eV_per_nm": 0.08, "part of the line that is screening by the other layers, in the continuum model, eV": -0.59}, {"line": "O 1s", "layer": "amorphous SiO₂ between interfaces 1 and 2", "inner_atoms": 15, "of_which_a_hole_counts_in_the_mean": 3, "shift_eV": "the zero", "O 1s binding energy from the valence edge of Si, eV": {"HSE06": 532.13, "r²SCAN": 532.43, "PBEsol": 532.57}, "standard_deviation_of_their_initial_state_shifts_in_PBEsol_eV": 0.16, "slope_of_the_layer's_initial_state_shifts_along_z_in_PBEsol_eV_per_nm": 0.08, "part of the line that is screening by the other layers, in the continuum model, eV": -0.53}, {"line": "O 1s", "layer": "amorphous HfO₂", "inner_atoms": 26, "of_which_a_hole_counts_in_the_mean": 3, "shift_eV": {"HSE06": -2.17, "r²SCAN": -2.19, "PBEsol": -2.09}, "O 1s binding energy from the valence edge of Si, eV": {"HSE06": 529.96, "r²SCAN": 530.24, "PBEsol": 530.49}, "standard_deviation_of_their_initial_state_shifts_in_PBEsol_eV": 0.27, "slope_of_the_layer's_initial_state_shifts_along_z_in_PBEsol_eV_per_nm": 0.19, "part of the line that is screening by the other layers, in the continuum model, eV": 0.0}, {"line": "Si 2p", "layer": "amorphous SiO₂ between interfaces 3 and 4", "inner_atoms": 10, "of_which_a_hole_counts_in_the_mean": 3, "shift_eV": {"HSE06": 3.65, "r²SCAN": 3.74, "PBEsol": 3.37}, "Si 2p binding energy from the valence edge of Si, eV": {"HSE06": 102.8, "r²SCAN": 103.03, "PBEsol": 102.96}, "standard_deviation_of_their_initial_state_shifts_in_PBEsol_eV": 0.31, "slope_of_the_layer's_initial_state_shifts_along_z_in_PBEsol_eV_per_nm": -0.04, "part of the line that is screening by the other layers, in the continuum model, eV": -0.53}, {"line": "O 1s", "layer": "amorphous SiO₂ between interfaces 3 and 4", "inner_atoms": 14, "of_which_a_hole_counts_in_the_mean": 3, "shift_eV": {"HSE06": -0.21, "r²SCAN": -0.22, "PBEsol": -0.2}, "O 1s binding energy from the valence edge of Si, eV": {"HSE06": 531.92, "r²SCAN": 532.21, "PBEsol": 532.37}, "standard_deviation_of_their_initial_state_shifts_in_PBEsol_eV": 0.18, "slope_of_the_layer's_initial_state_shifts_along_z_in_PBEsol_eV_per_nm": -0.04, "part of the line that is screening by the other layers, in the continuum model, eV": -0.53}], "the_same_atoms_in_the_clean_stack": [{"atom": "Si7", "place": "0.4 Å into the Si from interface 4", "bonds_angstrom": {"H117": 1.485, "O110": 1.655, "Si16": 2.367, "Si15": 2.369}, "iao_charge": 0.69, "Si 2p shift, eV": {"HSE06": 1.14, "r²SCAN": 1.18, "PBEsol": 1.02}, "parts_of_PBEsol's_shift_eV": {"initial_state": 0.43, "final_state": 0.59}}, {"atom": "O110", "place": "0.1 Å into the amorphous SiO₂ from interface 4", "bonds_angstrom": {"Si2": 1.642, "Si7": 1.655}, "bond_angles_degrees": [140], "iao_charge": -0.89, "O 1s shift, eV": {"HSE06": -1.24, "r²SCAN": -1.22, "PBEsol": -1.18}, "parts_of_PBEsol's_shift_eV": {"initial_state": -0.13, "final_state": -1.05}}], "with_the_defect": [{"charge": "0", "net_spin_moment_mu_B": 0, "Fermi levels at which our DFT code's HSE06 has it lowest of the charges that stayed at the defect, in eV over the valence edge of Si where that layer comes nearest, in a gap of 1.13 eV": [0.0, 1.13], "place": "0.2 Å into the amorphous SiO₂ from interface 4", "new_bonds_angstrom": {"Si7–F288": 1.59}, "atoms_with_a_hole": [{"atom": "F288", "which": "added", "place": "0.9 Å into the amorphous SiO₂ from interface 4", "bonds_angstrom": {"Si7": 1.593}, "iao_charge": -0.54, "F 1s binding energy from the valence edge of Si, eV": {"HSE06": 685.24, "r²SCAN": 685.58, "PBEsol": 685.66}}, {"atom": "Si7", "which": "bonded to the added F", "place": "0.5 Å into the Si from interface 4", "bonds_angstrom": {"F288": 1.593, "O110": 1.639, "Si16": 2.361, "Si15": 2.362}, "iao_charge": 1.16, "Si 2p shift, eV": {"HSE06": 1.99, "r²SCAN": 2.03, "PBEsol": 1.8}, "parts_of_PBEsol's_shift_eV": {"initial_state": 1.06, "final_state": 0.74}, "change_eV": {"HSE06": 0.86, "r²SCAN": 0.84, "PBEsol": 0.77}, "parts_of_PBEsol's_change_eV": {"initial_state": 0.63, "final_state": 0.14}}, {"atom": "O110", "which": "2.0 Å from the defect's centre", "place": "at interface 4", "bonds_angstrom": {"Si7": 1.639, "Si2": 1.647}, "bond_angles_degrees": [141], "iao_charge": -0.89, "O 1s shift, eV": {"HSE06": -1.08, "r²SCAN": -1.07, "PBEsol": -1.05}, "parts_of_PBEsol's_shift_eV": {"initial_state": -0.02, "final_state": -1.03}, "change_eV": {"HSE06": 0.16, "r²SCAN": 0.16, "PBEsol": 0.14}, "parts_of_PBEsol's_change_eV": {"initial_state": 0.11, "final_state": 0.03}}], "near_atoms_angstrom": {"F288": [0.34, 0.28, -0.67], "Si7": [-0.34, -0.28, 0.67], "O110": [-1.43, -1.4, 0.19], "Si16": [1.27, -1.38, 2.0], "Si15": [-1.45, 1.46, 1.81], "Si2": [-2.45, -2.53, 0.81], "O118": [2.53, 2.81, -0.68], "O116": [3.16, -2.19, -0.54], "Si6": [2.5, -2.92, 0.74], "O143": [0.87, 2.73, -2.84], "Si4": [-3.21, 2.6, 0.57], "Si23": [-0.03, 2.72, 3.25], "Si24": [2.69, 0.0, 3.28], "Si20": [-2.67, 0.1, 3.39], "O108": [-4.12, 1.3, 0.18], "O254": [-1.02, 1.4, -3.97], "Si21": [-0.03, -2.83, 3.32], "Si223": [1.72, 3.65, -1.82], "Si12": [-3.98, -1.35, 2.14]}, "PBEsol's initial-state changes of the near atoms' lines, with no hole, eV": {"Si7 2p": 0.63, "O110 1s": 0.11, "Si16 2p": 0.0, "Si15 2p": 0.0, "Si2 2p": 0.06, "O118 1s": -0.04, "O116 1s": 0.0, "Si6 2p": 0.03, "O143 1s": -0.06, "Si4 2p": 0.03, "Si23 2p": 0.01, "Si24 2p": 0.01, "Si20 2p": 0.03, "O108 1s": 0.03, "O254 1s": -0.04, "Si21 2p": 0.02, "Si223 2p": -0.02, "Si12 2p": 0.02}}], "agreement_of_the_functionals_on_the_changes": {"margin": 0.1, "all methods": {"on_each_atom's_sign": {"agree": 2, "disagree": 0}, "on_each_pair's_order": {"agree": 1, "disagree": 0}}, "r²SCAN against HSE06": {"on_each_atom's_sign": {"agree": 2, "disagree": 0}, "on_each_pair's_order": {"agree": 1, "disagree": 0}, "mean_difference": -0.01, "mean_absolute_difference_as_percent_of_the_mean_size": 2.0, "mean_absolute_difference_in_changes_between_atoms_as_percent_of_their_mean_size": 2.9}, "PBEsol against HSE06": {"on_each_atom's_sign": {"agree": 2, "disagree": 0}, "on_each_pair's_order": {"agree": 1, "disagree": 0}, "mean_difference": -0.055, "mean_absolute_difference_as_percent_of_the_mean_size": 10.8, "mean_absolute_difference_in_changes_between_atoms_as_percent_of_their_mean_size": 10.0}}, "median minutes for one hole on 32 CPUs, with each functional starting from the last one's orbitals": {"PBEsol": 37.4, "r²SCAN": 14.0, "HSE06": 67.8}, "run_times": ["single points of the ground state in VASP, in PBEsol, then r²SCAN, then HSE06, 2 runs (287 atoms): 6,388 to 8,296 s each on 32 vCPUs (AMD EPYC).", "single points with a core hole in VASP, in PBEsol, then r²SCAN, then HSE06, 21 runs (287 atoms): 4,664 to 11,647 s each on 32 vCPUs (AMD EPYC, Intel Xeon)."]}